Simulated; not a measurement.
{"formula": "Ca2CoSbO6", "space_group": "P2_1/m", "property": "refractive index and optical absorption", "method": {"name": "r²SCAN+U by independent particles, moved to HSE06's gap, without excitons, local fields, phonons or spin–orbit coupling", "program": "dft", "known_error": "We have no test on magnets, and in our tests on 54 other crystals with direct gaps over 1.2 eV, it missed the refractive index measured below the gap by 3% on average."}, "notes": ["In a magnet one shift for all transitions is crude, and those within an ion's own shell, which colour many such crystals, are missing. If p, d or f levels of Sb form a band edge, spin–orbit coupling mixes them, which can brighten a weak or forbidden transition, though not one that parity forbids.", "The onsets share the error of HSE06's gap. In our tests on 44 magnetic insulators of 3d metals, HSE06 missed the measured gap, mostly an edge of absorption, by 0.7 eV on average, and was usually too wide.", "The remaining notes are on the crystal's structure and ground state.", "In our tests on oxides, the gap in r²SCAN with a U missed measured ones by 0.5 eV on average, and was about as often too wide as too narrow.", "r²SCAN+U can choose the wrong magnetic order, or give one to a crystal that really has none."], "structure": {"cell": {"a": 5.445, "b": 7.593, "c": 5.613, "beta": 90.16}, "sites": [["Ca", "2e", 0.0172, 0.25, 0.4349], ["Ca", "2e", 0.4907, 0.25, 0.9552], ["Co", "2a", 0, 0, 0], ["Sb", "2d", 0.5, 0, 0.5], ["O", "2e", 0.6033, 0.25, 0.5335], ["O", "2e", 0.9258, 0.25, 0.0198], ["O", "4f", 0.2084, 0.046, 0.6957], ["O", "4f", 0.3072, 0.049, 0.2098]], "relaxed_in": "r²SCAN+U (U = 2.3 eV on Co)", "starting_structure": "a calculated one from the Alexandria database"}, "values": {"refractive_index_at_long_wavelengths": 2.09, "electronic_permittivity": 4.37, "refractive_index_at_589_nm": 2.2, "refractive_index_at_589_nm_by_polarisation": {"at 34° from c": 2.08, "at 34° from a": 2.08, "along b": 2.43}, "birefringence_at_long_wavelengths": 0.239, "birefringence_at_589_nm": 0.351, "abbe_number": 11, "onset_of_direct_absorption_at_1_per_μm_eV": 3.1, "onset_above_band_gap_eV": 0.0, "onset_of_direct_absorption_at_10_per_μm_eV": 3.12, "direct_absorption_at_589_nm_per_μm": 0, "efficiency_of_an_ideal_solar_cell_0.5_μm_thick_by_direct_absorption_percent": 3.5}, "ground_state": {"method": "r²SCAN+U", "program": "dft", "energy_above_hull_meV_per_atom": 41, "magnetic_order": "antiferromagnetic", "kind_of_order_is_decided_in_this_method": false}, "notes_on_the_results": {"notes": ["Every transition is moved up by 1.22 eV, which makes the least direct gap 3.10 eV, as in HSE06. That is also its band gap, to within 0.02 eV.", "The transition across r²SCAN+U's least direct gap is weak: its Kane energy 2|p|²/m is 0.19 eV, as a mean over polarisations. Several states lie at each end, and the Kane energy is summed over those at one end. The first transition at that point whose mean Kane energy is 1 eV or more lies 0.55 eV higher. But absorption is strong just above that gap, so the transition across the least direct gap doesn't describe the edge.", "The polarisations' onsets lie close together: their spread, from where one reaches 1 per μm to where all do, is 0.02 eV.", "Up to 10 eV, the mean ε₂, smoothed by 0.1 eV, has peaks of 1.5 at 3.2 eV, 4.8 at 3.7 eV, 2.2 at 5.4 eV and 2.3 at 6.2 eV.", "Sunlight (AM1.5G) offers 1.4 mA/cm² above the band gap of 3.09 eV, of which a film 500 nm thick on a mirror, with no reflection at its front, absorbs 1.4. With only the radiative loss of a perfect absorber with that gap, a film's efficiency would be 3.5%."]}, "run_times": {"this_property": ["HSE06 single point with band energies (40 atoms, 3×3×3 k-mesh, bands at 9 k-points, spin-polarised): 73 s on 32 vCPUs (AMD EPYC).", "r²SCAN+U single point with independent-particle optics (40 atoms, 90 k-points, 342 bands, k·p interpolation between the k-points, spin-polarised): 3.3 min on 16 vCPUs (AMD EPYC).", "r²SCAN+U single point with independent-particle optics (40 atoms, 90 k-points, 1 k-point for the optics, 114 empty bands, spin-polarised): 1.7 min on 16 vCPUs (AMD EPYC).", "Together these used 2.0 vCPU-hours."]}}